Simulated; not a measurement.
{"step": "Mo((CH3)3CN)2(N(CH3)2)2* → Mo((CH3)3CN)2(CH3NCH2)(N(CH3)2)* + H*", "covered_by": "C2H5*, 6 in the cell, or 3.4 a nm²", "face": "Mo(110)", "about": "Part of a network of reactions for the thermal atomic layer deposition of Mo on itself. The slab was cut from the crystal at rev-vdW-DF2's lattice (a = 3.149 Å), and is 6.7 Å thick, with its lowest 50% of atoms held. In rev-vdW-DF2's tests of this slab with Cl, CO and an adatom, a finer k-mesh than the energies' moved an energy of adsorption by up to 0.03 eV (1.5%), a wider cell (where the site was the same) by 0.02 eV (0.8%), and more held layers by 0.02 eV (0.9%), where the percentages are of those energies' mean size. ", "method": "Plane-wave PAW DFT in our DFT code. rev-vdW-DF2 made the structures and vibrations, from starts that learned potentials proposed, and r²SCAN+rVV10, optB88-vdW and RPBE are single points on those structures. optB88-vdW is close kin to rev-vdW-DF2, so their agreement shows little. RPBE has no dispersion, so it binds large fragments too weakly, to the slab and to each other. A star marks what is adsorbed. Energies are electronic, with no zero-point energy unless they say so. PET-MAD ran with D3 dispersion. The slab is Mo100, with its lowest 50 atoms held, in a cell of 1.75 nm² by 25 Å, with a dipole correction. Its k-mesh is 2×2 shifted for structures and 3×3 for energies, which are extrapolated from a Gaussian smearing of 0.2 eV. Each energy had a search for lower electronic states. rev-vdW-DF2's also tested for a magnet, and the other methods have spin only where it found one. In a bond or a structure the slab's atoms are marked (s) and the layer's (l), and z is from the slab's highest atom under the layer alone. Atoms count as bonded within 1.22 times the sum of their covalent radii plus 0.1 Å, and hollows of different stacking aren't told apart. Wavenumbers are with the slab held still, so by the reduced mass the stretch of a bond to one of its atoms is too low, by up to about half where that atom is much the lighter. The layer is held still too, so the stretch of a heavy atom's bond to one of its light atoms can be several times too low. The layer's copies are spectators, and whatever the equation names is added to them. Every structure has that same count, which stay whole on the slab but are arranged anew, and its energy is taken against the layer alone, as its own search arranged it, which needn't be the lowest way. What is added can squeeze the spectators into the rest of a small cell, which can cost more than on a wide face at this coverage. Only a metal atom that is added, bare or in a complex, may bond to spectators, and not if one of its ligands is their like. Any other bond to one counts as another species, and so as another step. Whether such a layer would form, or last at a process's temperature, isn't tested here. Each reactant and product is at its lowest found, in a cell of its own with the whole layer. But Mo((CH3)3CN)2(N(CH3)2)2* was sought by landing the free molecule, so a lower form may lie behind a barrier. A path may pass through such a form, and the values still count from the given one.", "the_layer_alone_in_rev-vdW-DF2": {"copies_by_their_bonds": {"C to 1 Mo; C to 3 Mo; H to 1 Mo": 3, "C to 1 Mo; C to 3 Mo; H to 1 Mo (×2)": 2, "C to 1 Mo; C to 3 Mo; H to 1 Mo (×3)": 1}}, "search": "The learned potential PET-MAD began 18 scans and 40 guesses with the bonds half made, tried tops in 64 further arrangements of the spectators, and refined the lowest. DFT tried 3 of its lowest paths, and a lower one may exist. Moves between sites, of the spectators too, are taken to be faster than the step.", "known_errors": ["Against 15 barriers of small molecules on Ru, Rh, Ir and NiAl, derived from measurements (three are those of functionals that match molecular beams, one of them RPBE), the mean absolute error was 0.41 eV (46% of the mean size) in rev-vdW-DF2, 0.50 (55%) in r²SCAN+rVV10, 0.35 (39%) in optB88-vdW and 0.16 (18%) in RPBE. On average rev-vdW-DF2 put the 7 from the gas 0.56 eV (77%) too low, the 5 splittings on the surface 0.29 eV (31%) too low and the 3 recombinations 0.28 eV (22%) too high. In rev-vdW-DF2, 29 differences between them of over 0.2 eV (0.87 on average) were 58% off, and 86% had the right sign. So rev-vdW-DF2 missed our pass mark (0.2 eV and 25%, with differences under 50% off and 85% right in sign). RPBE met it. Trends between faces are barely tested. No measured case had a halogen, a precursor or a large ligand, or was on Mo or a silicide.", "In all 26 whole reactions that were checked against tabulated enthalpies (of metal halides, carbonyls and RuO₄), all four methods put the way from the gaseous precursor to the film too far uphill, by a mean 1.6 to 1.9 eV a molecule (47% to 57% of the mean size). Their spread doesn't show this error, and how it's shared among the steps is unknown.", "That check is of clean faces. Among spectators only two values were checked, water's binding among O on Ru and CO's barrier to burning among O on Rh (with 0.44 of a layer, against the measured 0.5), and the mean absolute error was 0.18 eV (20% of the mean size) in rev-vdW-DF2, 0.33 (37%) in r²SCAN+rVV10, 0.18 (21%) in optB88-vdW and 0.27 (30%) in RPBE. These are too few for a pass.", "A lower arrangement may exist. A fragment that is no step's reactant has seldom had such a start.", "Of 161 random states and tops on covered faces, a search twice as long from another seed found one lower by over 0.1 eV for 29 (18%), by 1.12 eV at most, and only a higher one for 25. It found one for 1 of the 2 that had none.", "In 14 random cases with no spin in the narrower cells, VASP's r²SCAN+rVV10 gave the saddles' heights over their two ends within 0.008 eV of this program's on average (1.0% of their mean size), and 0.04 eV at worst."], "outcome": "The top is a saddle that was converged on DFT's forces, with a negative curvature along its mode. DFT relaxations from its two sides gave the structures before and after it. Those could stop at 0.05 eV/Å, so either may be a shelf and no true minimum.", "top_above_the_reactants_eV": {"covered": {"rev-vdW-DF2": 0.47, "r²SCAN+rVV10": 0.5, "optB88-vdW": 0.56, "RPBE": 0.59, "range": "0.12 eV, 23% of their mean size (0.09 eV without RPBE)"}, "clean": {"rev-vdW-DF2": 0.42, "r²SCAN+rVV10": 0.45, "optB88-vdW": 0.49, "RPBE": 0.48}}, "top_above_the_free_molecule_eV": {"covered": {"rev-vdW-DF2": -1.81, "r²SCAN+rVV10": -2.34, "optB88-vdW": -2.02, "RPBE": 3.54, "range": "5.88 eV, 242% of their mean size (0.53 eV without RPBE)", "signs": "differ, but only by RPBE's"}, "clean": {"rev-vdW-DF2": -4.26, "r²SCAN+rVV10": -4.83, "optB88-vdW": -4.19, "RPBE": 0.05}}, "rise_of_the_top_from_the_clean_face_eV": {"rev-vdW-DF2": 2.45, "r²SCAN+rVV10": 2.49, "optB88-vdW": 2.17, "RPBE": 3.49, "range": "1.32 eV, 50% of their mean size (0.32 eV without RPBE)", "signs": "agree"}, "entrance": "PET-MAD pressed the molecule through the layer onto the slab and lifted it off in several ways, and DFT relaxed only the highest point of the lowest one or two, with the height of its centre held and springs that keep its bonds from stretching far, which can raise it. A point whose layer then moved by over 0.8 Å is passed over, so the easiest way in may be lower. It lay 4.7 Å from the slab, and at -0.28 eV against the free molecule in rev-vdW-DF2. So no clear barrier over the gas was seen, but the potential may hide one further in.", "rates": {"about": "By transition-state theory, at kT/h over the highest in free energy of the top and the two sides, with no tunnelling, diffusion or count of equivalent paths. Where two fragments meet, a constant is per site, and is to be multiplied by both coverages. The adsorbate's atoms vibrate harmonically on a rigid slab, with imaginary modes and those under 50 cm⁻¹ raised to that, which understates the entropy of what is loosely bound. They leave out the layer's own vibrations and the entropy of its arrangements. The products apart have no energy here, so no rise to them is counted.", "°C": [200, 300, 400], "forward": {"rev-vdW-DF2_zero_point_change_to_the_top_eV": -0.17, "rev-vdW-DF2_prefactor_over_the_top_at_300_°C_per_s": "6.5e+12", "log10_rate_constant_per_s": {"rev-vdW-DF2": [9.6, 10.2, 10.7], "r²SCAN+rVV10": [9.2, 9.9, 10.4], "optB88-vdW": [8.6, 9.4, 10.0], "RPBE": [8.3, 9.2, 9.8], "range": [1.3, 1.0, 0.9], "range_without_RPBE": [1.0, 0.8, 0.7]}}, "from_the_gas": {"about": "Of an ideal gas that is trapped at every collision, and then either leaves or takes this step, on 15 sites a nm². It assumes a free way to where the path begins, which may be a ready hole in the layer, so the real chance may be orders of magnitude lower.", "collisions_per_site_and_s_at_10_Pa": [4500.0, 4100.0, 3700.0], "log10_chance_per_collision_if_the_way_in_is_free": {"rev-vdW-DF2": [0.0, 0.0, 0.0], "r²SCAN+rVV10": [0.0, 0.0, 0.0], "optB88-vdW": [0.0, 0.0, 0.0], "RPBE": [-49.0, -42.6, -38.1], "range": [49.0, 42.6, 38.1], "range_without_RPBE": [0.0, 0.0, 0.0]}}}, "in_rev-vdW-DF2": {"apart": {"Mo((CH3)3CN)2(N(CH3)2)2*": "Mo to 4 Mo; N to 1 Mo (×4); C to 1 Mo"}, "along_the_path": {"before": {"eV_against_the_top_on_the_structures_mesh": -0.46, "parting_C44–H47_Å": 1.11, "bonded": "Mo to 4 Mo; N to 1 Mo (×4); C to 1 Mo"}, "top": {"eV_against_the_top_on_the_structures_mesh": 0.0, "parting_C44–H47_Å": 1.58, "bonded": "Mo to 4 Mo; N to 1 Mo (×4); C to 1 Mo (×2); H to 2 Mo"}, "after": {"eV_against_the_top_on_the_structures_mesh": -0.72, "parting_C44–H47_Å": 2.47, "bonded": "Mo to 4 Mo; N to 1 Mo (×4); C to 1 Mo; C to 2 Mo; H to 3 Mo"}}, "at_the_top": {"bonds_to_the_slab_Å": {"Mo1–Mo(s)": [2.65, 2.67, 2.78, 2.88], "N15–Mo(s)": [2.0], "N29–Mo(s)": [2.0], "N34–Mo(s)": [2.24], "C35–Mo(s)": [2.67], "N43–Mo(s)": [2.24], "C44–Mo(s)": [2.42], "H47–Mo(s)": [1.82, 2.07]}, "own_bonds_Å": {"C2–C6": 1.56, "C6–C7": 1.54, "C6–C11": 1.54, "Mo1–N15": 2.08, "C6–N15": 1.5, "C16–C20": 1.54, "C20–C21": 1.54, "C20–C25": 1.54, "Mo1–N29": 2.06, "C20–N29": 1.49, "Mo1–N34": 2.16, "C30–N34": 1.45, "N34–C35": 1.45, "Mo1–N43": 2.16, "C39–N43": 1.46, "N43–C44": 1.42}, "bader_charge_e": -1.92, "bader_charges_e": {"Mo1": 1.18, "C2": 0.01, "C6": 0.35, "C7": 0.01, "C11": 0.02, "N15": -1.13, "C16": 0.01, "C20": 0.36, "C21": 0.01, "C25": 0.02, "N29": -1.12, "C30": 0.32, "N34": -1.11, "C35": 0.25, "C39": 0.32, "N43": -1.12, "C44": 0.15}, "work_function_eV": {"the_layer_alone": 3.22, "with_it": 2.93}, "wavenumbers_cm-1": "926i 78 87 91 92 108 113 125 128 153 158 172 185 200 206 207 217 225 230 242 250 253 269 275 278 287 290 300 312 317 328 332 344 350 372 377 388 405 410 434 448 487 501 519 521 526 537 549 562 652 750 761 769 879 881 884 890 891 907 913 938 941 962 987 990 998 1000 1003 1024 1060 1081 1092 1109 1134 1137 1143 1163 1167 1168 1183 1190 1195 1202 1304 1323 1328 1330 1336 1351 1358 1368 1380 1389 1395 1399 1402 1409 1417 1424 1427 1427 1429 1432 1438 1440 1444 1450 1452 1456 1462 1474 1605 2761 2827 2835 2838 2839 2871 2881 2903 2910 2928 2928 2933 2935 2951 2957 2969 2970 2993 2994 3000 3001 3011 3012 3040 3043 3043 3053 3055 3112", "to_the_nearest_spectators_Å": ["H33–H(l) 1.82", "H41–H(l) 1.83", "H32–H(l) 1.91"], "structure_Å": "Mo1 0.00 0.00 2.07; C2 -1.81 3.13 4.12; H3 -2.59 3.49 4.80; H4 -1.80 3.79 3.24; H5 -0.85 3.23 4.64; C6 -2.11 1.66 3.70; C7 -1.45 0.71 4.72; H8 -1.78 -0.33 4.56; H9 -1.72 0.99 5.76; H10 -0.35 0.76 4.65; C11 -3.64 1.52 3.84; H12 -3.99 0.50 3.64; H13 -4.14 2.21 3.15; H14 -3.93 1.77 4.87; N15 -1.60 1.30 2.34; C16 3.87 -1.56 3.28; H17 4.11 -0.52 3.51; H18 4.23 -1.80 2.26; H19 4.43 -2.20 3.98; C20 2.36 -1.86 3.37; C21 2.25 -3.40 3.41; H22 1.24 -3.76 3.61; H23 2.91 -3.80 4.19; H24 2.59 -3.84 2.44; C25 1.83 -1.28 4.69; H26 2.41 -1.67 5.54; H27 0.78 -1.54 4.85; H28 1.92 -0.18 4.69; N29 1.60 -1.29 2.22; C30 1.06 2.75 3.00; H31 1.12 2.50 4.08; H32 0.04 3.05 2.76; H33 1.74 3.61 2.83; N34 1.43 1.61 2.18; C35 2.84 1.39 2.42; H36 3.10 1.36 3.50; H37 3.44 2.23 1.99; H38 3.17 0.43 1.97; C39 -1.03 -2.78 2.90; H40 -0.17 -3.26 2.41; H41 -1.85 -3.50 2.98; H42 -0.73 -2.52 3.93; N43 -1.45 -1.60 2.15; C44 -2.86 -1.42 2.19; H45 -3.35 -1.97 3.02; H46 -3.15 -0.37 2.19; H47 -3.54 -2.49 1.24; Mo(s) -1.82 1.43 0.35; Mo(s) -1.03 -1.26 -0.03; Mo(s) 0.89 1.46 0.02; Mo(s) 1.67 -1.24 0.23; Mo(s) 3.59 1.31 -0.15; Mo(s) -3.70 -1.24 -0.08; Mo(s) -2.86 -3.84 -0.18; H(l) 3.08 4.30 1.83; H(l) -3.03 -4.30 1.83; H(l) -0.04 4.78 1.95"}}, "notes": ["In RPBE the reactant lies above the free molecule at this structure, so barriers and rates from that state mean little there."], "run_times": ["a search for a fragment's layers with the learned potential PET-MAD (233 atoms): 8,988 s on 16 vCPUs (AMD EPYC).", "anneals by molecular dynamics, and relaxations with a learned potential, and not DFT (142 atoms): 58 s on one shared H100.", "relaxations with a learned potential, and not DFT (142 atoms): 1 s on one shared H100.", "rev-vdW-DF2 relaxation of a slab in our DFT code, 5 runs (142 atoms): 191 to 381 s each on 16 vCPUs (AMD EPYC, Intel Xeon).", "rev-vdW-DF2 single point on a slab in our DFT code, with a search for lower electronic states, 2 runs (142 atoms): 86 to 806 s each on 16 vCPUs (AMD EPYC, Intel Xeon).", "a search for a fragment's poses with the learned potential PET-MAD (147 atoms): 1,526 s on 16 vCPUs (AMD EPYC).", "a search for a step's saddles with the learned potential PET-MAD, 2 runs (147 to 189 atoms): 1,218 to 1,572 s each on 16 vCPUs (AMD EPYC, Intel Xeon).", "a search for a fragment's poses among spectators with the learned potential PET-MAD (189 atoms): 2,797 s on 16 vCPUs (AMD EPYC).", "rev-vdW-DF2 search for a saddle and its ends in our DFT code, with the learned potential PET-MAD choosing the steps (189 atoms): 2,000 s on 16 vCPUs (AMD EPYC).", "r²SCAN+rVV10 single point on a slab in our DFT code, with a search for lower electronic states, 2 runs (142 to 189 atoms): 346 to 381 s each on 16 vCPUs (AMD EPYC).", "optB88-vdW single point on a slab in our DFT code, with a search for lower electronic states, 2 runs (142 to 189 atoms): 124 to 243 s each on 16 vCPUs (AMD EPYC, Intel Xeon).", "RPBE single point on a slab in our DFT code, with a search for lower electronic states, 2 runs (142 to 189 atoms): 85 to 136 s each on 16 vCPUs (AMD EPYC).", "a run of our DFT code that needed more memory (189 atoms): 341 s on 16 vCPUs (AMD EPYC).", "rev-vdW-DF2 single point on a slab in our DFT code, with a search for lower electronic states (189 atoms): 722 s on 32 vCPUs (Intel Xeon).", "rev-vdW-DF2 force constants of an adsorbate by finite differences in our DFT code, 8 runs (189 atoms): 1,616 to 4,658 s each on 16 vCPUs (AMD EPYC, Intel Xeon)."]}